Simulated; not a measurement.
{"formula": "CsErSiS4", "space_group": "P2_12_12_1", "property": "piezoelectric response", "method": {"name": "r²SCAN+rVV10, from the Berry phases and stresses of strained cells, the Born charges and the vibrations at Γ, at 0 K, with the response to a field in r²SCAN", "program": "our DFT code", "known_error": "In our tests of r²SCAN on three crystals like wurtzite, d₃₃ was 2 to 20% from the measured one, and a soft crystal's coefficients, or those whose electrons' and atoms' parts largely cancel, can be much further off; none of those tests used our PAW files with 4f in the core."}, "notes": ["The coefficients are the independent ones of one domain, in Voigt's notation, with x along a and y in the plane of a and b. e is for a held strain, and d for a free crystal. Both change sign in the inverted crystal.", "The remaining notes are on the crystal's structure and ground state.", "Er is calculated as trivalent, with its 4f electrons held in the core, so their moment and levels are left out. Its PAW file is pslibrary's, regenerated with an added f projector that was set by agreement with VASP.", "The gap in r²SCAN+rVV10 is usually too narrow, but the 4f levels that are left out, above all Pr's and Tb's, can really lie inside a wide gap, and make the real one narrower still."], "caution": "Some of these results are doubtful; see the notes after them.", "values": {"largest_longitudinal_e_C_per_m2": 0.0, "largest_longitudinal_d_pC_per_N": 0.3, "largest_shear_d_pC_per_N": 3.3, "size_of_hydrostatic_d_pC_per_N": 0.0, "largest_longitudinal_g_mV_m_per_N": 4.0, "largest_thickness_coupling_k2_percent": 0.0, "largest_shear_thickness_coupling_k2_percent": 0.0, "largest_clamped_film_e31f_C_per_m2": 0.04, "largest_harvesting_figure_GPa": 0.03, "e_C_per_m2": {"e14": 0.01, "e25": 0.02, "e36": -0.04}, "d_pC_per_N": {"d14": 0.5, "d25": 3.3, "d36": -2.1}, "elastic_constants_GPa": {"C11": 62.1, "C12": 16.7, "C13": 10.8, "C22": 79.2, "C23": 11.7, "C33": 52.3, "C44": 12.0, "C55": 6.6, "C66": 17.7}}, "structure": {"cell": {"a": 6.267, "b": 6.633, "c": 17.537}, "sites": [["Cs", "4a", 0.001, 0.0102, 0.0309], ["Er", "4a", 0.2078, 0.5186, 0.7281], ["Si", "4a", 0.2098, 0.0205, 0.3324], ["S", "4a", 0.0571, 0.5155, 0.0955], ["S", "4a", 0.0641, 0.7465, 0.8528], ["S", "4a", 0.1021, 0.2459, 0.8437], ["S", "4a", 0.1055, 0.0769, 0.2196]], "relaxed_in": "r²SCAN+rVV10", "starting_structure": "a measured one from the Crystallography Open Database"}, "ground_state": {"method": "r²SCAN+rVV10", "program": "our DFT code", "energy_above_hull_meV_per_atom": 0, "magnetic_order_without_4f_moments": "none"}, "notes_on_the_results": {"notes": ["The longitudinal e is largest in size along (x, y, z) = (0.58, 0.58, 0.58), at 0.00 C/m². Of that, 0.00 comes from the electrons with the atoms held, and 0.00 from the atoms' shifts.", "A plate's most nearly longitudinal thickness vibration has a coupling k² of under 0.1%, however the plate is cut. A shear thickness vibration's k² is under 0.1% in any cut.", "In a film that its substrate holds in the plane, the transverse coefficient e₃₁,f, which is the charge on its faces for a stretch in the plane, is up to 0.04 C/m² in size, with the film's normal along (x, y, z) = (0.24, 0.24, 0.94). The harvesting figure e₃₁,f²/ε is under 0.1 GPa.", "In size, the largest longitudinal d is 0.3 pC/N, along (x, y, z) = (0.58, 0.58, 0.58). The largest voltage coefficient g of a plate with electrodes on its faces, which is d over the free crystal's permittivity, both along its normal, is 4.0 mV m/N, along (x, y, z) = (0.54, 0.54, 0.64). The largest shear coefficient of any cut is 3.3 pC/N in size, with the field along b, and the shear in the plane normal to the field. The crystal isn't polar, so an equal pressure on all sides gives no polarisation.", "No total e here reaches 0.1 C/m², and two programs' values can differ by 0.02 C/m², so e and the figures that follow from it are rough.", "The lowest vibration at Γ, at 19 cm⁻¹, is too near zero to tell whether the crystal would distort."]}, "run_times": {"this_property": ["Our DFT code, r²SCAN+rVV10 finite-difference Γ-point phonons with their ground state (28 atoms, 18 k-points): 37 min on 16 vCPUs (AMD EPYC).", "Our DFT code, r²SCAN DFPT permittivity and Born charges with their ground state (28 atoms, 18 k-points, 4×4×4 k-mesh for the field's response in a reduced basis): 6.0 min on 16 vCPUs (AMD EPYC).", "Our DFT code, r²SCAN+rVV10 single point with Berry-phase polarisation, 7 runs (28 atoms, 32 k-points): 16 to 51 s each on 16 vCPUs, summing to 3.8 min.", "Together these used 13 vCPU-hours."]}}